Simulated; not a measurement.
{"formula": "VFe2Pt8", "space_group": "C2/m", "property": "electric field gradients and quadrupole couplings", "method": {"name": "r²SCAN", "program": "dft", "known_error": "These runs use the DFT code's usual PAW data, as the ground state did."}, "notes": ["The gradients are for atoms at rest. Vzz is the tensor's principal value of largest size. A coupling is the size of eQVzz/h, for the isotope's tabulated quadrupole moment Q (Stone, IAEA, INDC(NDS)-0833, 2021). A site's number counts its element's sites in the structure's order.", "Spin–orbit coupling is left out, which can move the gradients at and beside Pt. In our tests it moved some heavy elements' by next to nothing, and Bi's in Bi₂Se₃ by over half.", "The gradients are those of the magnetic state, whose order, uneven filling of the orbitals or slight distortion can give a site a gradient or an asymmetry that the structure's symmetry forbids. Where it makes a site's atoms differ, the largest is given. An NQR line leaves out the hyperfine field of that order, which would split it.", "The remaining notes are on the crystal's structure and ground state.", "r²SCAN puts the magnetic metals Cr, Fe and Co too low in energy beside many of their compounds, so one that has been made can seem unstable, most of all where that element is among its competing phases.", "r²SCAN can give a metal moments that are too large, or that the real one lacks, and can choose the wrong order."], "caution": "Some of these results are doubtful; see the notes after them.", "values": {"sites": {"V": {"Vzz_1e21_V_per_m2": 2.0, "asymmetry": 0.47, "isotope": "51V", "quadrupole_coupling_size_MHz": 2.52, "highest_NQR_line_MHz": 0.527}, "Fe": {"Vzz_1e21_V_per_m2": -0.64, "asymmetry": 0.74}, "Pt1": {"Vzz_1e21_V_per_m2": 6.07, "asymmetry": 0.7, "Vzz_axis": "at 50° to its shortest bond (to Fe)"}, "Pt2": {"Vzz_1e21_V_per_m2": -2.9, "asymmetry": 0.71, "Vzz_axis": "along b"}, "Pt3": {"Vzz_1e21_V_per_m2": -10.3, "asymmetry": 0.86, "Vzz_axis": "at 47° to its shortest bond (to Pt)"}, "Pt4": {"Vzz_1e21_V_per_m2": -5.93, "asymmetry": 0.34, "Vzz_axis": "at 39° to its shortest bond (to Fe)"}}}, "structure": {"cell": {"a": 13.947, "b": 3.906, "c": 6.194, "beta": 106.77}, "sites": [["V", "2a", 0, 0, 0], ["Fe", "4i", 0.2767, 0, 0.356], ["Pt", "4i", 0.0996, 0, 0.4517], ["Pt", "4i", 0.1813, 0, 0.9162], ["Pt", "4i", 0.3617, 0, 0.8111], ["Pt", "4i", 0.4543, 0, 0.2717]], "relaxed_in": "r²SCAN", "starting_structure": "a calculated one from the Alexandria database"}, "ground_state": {"method": "r²SCAN", "program": "dft", "energy_above_hull_meV_per_atom": 43, "magnetic_order": "ferrimagnetic"}, "notes_on_the_results": {"notes": ["By Löwdin's projections in the DFT code, Pt1's d orbitals hold 9.02 electrons, and dxy + dx²−y² − (dxz + dyz)/2 − dz² is −0.03, with z along the axis of Vzz; Pt3's d orbitals hold 9.01 electrons, and dxy + dx²−y² − (dxz + dyz)/2 − dz² is 0.00, with z along the axis of Vzz; Pt4's d orbitals hold 9.00 electrons, and dxy + dx²−y² − (dxz + dyz)/2 − dz² is −0.01, with z along the axis of Vzz. These counts move charge from anions to cations, so they compare only between sites with like neighbours, and to about 0.03 electron. A positive imbalance makes Vzz more positive, but uneven p orbitals, which aren't counted, often outweigh it.", "The gradient at Pt1, Pt2, Pt3 and Pt4 is what is left of large parts that cancel.", "At V and Fe, a coarser mesh of k-points may change the gradient by up to a quarter, or by 0.04 × 10²¹ V/m² where it is small.", "We haven't compared a gradient at Pt1, Pt2, Pt3 and Pt4 with measurement, so the known error doesn't cover it.", "Where the asymmetry is near 1, Vzz's sign and axis say little."]}, "run_times": {"this_property": ["r²SCAN single point with electric field gradients (11 atoms, 1,280 k-points, spin-polarised): 3.6 min on 16 vCPUs (Intel Xeon).", "r²SCAN single point with electric field gradients on a coarser k-mesh as a check (11 atoms, 600 k-points, spin-polarised): 1.8 min on 16 vCPUs (Intel Xeon).", "r²SCAN single point (11 atoms, 600 k-points, spin-polarised): 51 s on 16 vCPUs (AMD EPYC).", "Together these used 99 vCPU-minutes."]}}